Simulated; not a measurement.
{"formula": "C10H6Cl4O2P2", "space_group": "P2_1", "property": "electric field gradients and quadrupole couplings", "method": {"name": "r²SCAN+rVV10", "program": "dft", "known_error": "In our tests on 74 crystals, 83 quadrupole couplings of various elements lay typically 10% from the measured ones, and within 25% four times in five, though small ones can be far off."}, "notes": ["The gradients are for atoms at rest. Vzz is the tensor's principal value of largest size. A coupling is the size of eQVzz/h, for the isotope's tabulated quadrupole moment Q (Stone, IAEA, INDC(NDS)-0833, 2021). A site's number counts its element's sites in the structure's order.", "Our tests had no ²H. Where water or a CH₃, NH₃ or NH₄ group turns, a measured coupling is an average, and can be far smaller.", "The remaining notes are on the crystal's structure and ground state.", "In a crystal of molecules, the gap in r²SCAN+rVV10 was typically 35 to 45% narrower than by G₀W₀ in our tests."], "values": {"sites": {"C1": {"Vzz_1e21_V_per_m2": 3.52, "asymmetry": 0.1}, "C2": {"Vzz_1e21_V_per_m2": 3.14, "asymmetry": 0.21}, "C3": {"Vzz_1e21_V_per_m2": -1.43, "asymmetry": 0.53}, "C4": {"Vzz_1e21_V_per_m2": 3.66, "asymmetry": 0.23}, "C5": {"Vzz_1e21_V_per_m2": 2.46, "asymmetry": 0.14}, "C6": {"Vzz_1e21_V_per_m2": 2.8, "asymmetry": 0.3}, "C7": {"Vzz_1e21_V_per_m2": 3.64, "asymmetry": 0.24}, "C8": {"Vzz_1e21_V_per_m2": -1.52, "asymmetry": 0.43}, "C9": {"Vzz_1e21_V_per_m2": 3.05, "asymmetry": 0.18}, "C10": {"Vzz_1e21_V_per_m2": 3.83, "asymmetry": 0.19}, "H1": {"Vzz_1e21_V_per_m2": 2.77, "asymmetry": 0.06, "isotope": "2H", "quadrupole_coupling_size_MHz": 0.192, "highest_NQR_line_MHz": 0.147}, "H2": {"Vzz_1e21_V_per_m2": 2.79, "asymmetry": 0.08, "isotope": "2H", "quadrupole_coupling_size_MHz": 0.193, "highest_NQR_line_MHz": 0.149}, "H3": {"Vzz_1e21_V_per_m2": 2.8, "asymmetry": 0.06, "isotope": "2H", "quadrupole_coupling_size_MHz": 0.193, "highest_NQR_line_MHz": 0.148}, "H4": {"Vzz_1e21_V_per_m2": 2.79, "asymmetry": 0.06, "isotope": "2H", "quadrupole_coupling_size_MHz": 0.193, "highest_NQR_line_MHz": 0.148}, "H5": {"Vzz_1e21_V_per_m2": 2.77, "asymmetry": 0.07, "isotope": "2H", "quadrupole_coupling_size_MHz": 0.192, "highest_NQR_line_MHz": 0.147}, "H6": {"Vzz_1e21_V_per_m2": 2.89, "asymmetry": 0.05, "isotope": "2H", "quadrupole_coupling_size_MHz": 0.2, "highest_NQR_line_MHz": 0.153}, "P1": {"Vzz_1e21_V_per_m2": -8.39, "asymmetry": 0.6}, "P2": {"Vzz_1e21_V_per_m2": -8.85, "asymmetry": 0.53}, "O1": {"Vzz_1e21_V_per_m2": 7.63, "asymmetry": 0.25, "isotope": "17O", "quadrupole_coupling_size_MHz": 4.72, "highest_NQR_line_MHz": 1.4}, "O2": {"Vzz_1e21_V_per_m2": 7.69, "asymmetry": 0.32, "isotope": "17O", "quadrupole_coupling_size_MHz": 4.76, "highest_NQR_line_MHz": 1.4}, "Cl1": {"Vzz_1e21_V_per_m2": 27.4, "asymmetry": 0.06, "Vzz_axis": "towards a neighbouring P", "isotope": "35Cl", "quadrupole_coupling_size_MHz": 54.2, "highest_NQR_line_MHz": 27.1}, "Cl2": {"Vzz_1e21_V_per_m2": 27.2, "asymmetry": 0.05, "Vzz_axis": "towards a neighbouring P", "isotope": "35Cl", "quadrupole_coupling_size_MHz": 53.7, "highest_NQR_line_MHz": 26.9}, "Cl3": {"Vzz_1e21_V_per_m2": 27.6, "asymmetry": 0.06, "Vzz_axis": "towards a neighbouring P", "isotope": "35Cl", "quadrupole_coupling_size_MHz": 54.6, "highest_NQR_line_MHz": 27.3}, "Cl4": {"Vzz_1e21_V_per_m2": 27.6, "asymmetry": 0.07, "Vzz_axis": "towards a neighbouring P", "isotope": "35Cl", "quadrupole_coupling_size_MHz": 54.5, "highest_NQR_line_MHz": 27.3}}}, "structure": {"cell": {"a": 8.186, "b": 10.523, "c": 8.583, "beta": 117.07}, "sites": [["C", "2a", 0.0309, 0, 0.4867], ["C", "2a", 0.0595, 0.9866, 0.6596], ["C", "2a", 0.1164, 0.0947, 0.4382], ["C", "2a", 0.16, 0.0775, 0.7793], ["C", "2a", 0.2456, 0.1778, 0.567], ["C", "2a", 0.2509, 0.1749, 0.7363], ["C", "2a", 0.348, 0.2686, 0.8624], ["C", "2a", 0.3707, 0.2634, 0.5473], ["C", "2a", 0.4457, 0.361, 0.8289], ["C", "2a", 0.4633, 0.3538, 0.6745], ["H", "2a", -0.0077, 0.9112, 0.6949], ["H", "2a", 0.0678, 0.4383, 0.6132], ["H", "2a", 0.1712, 0.0779, 0.9101], ["H", "2a", 0.3437, 0.2638, 0.9867], ["H", "2a", 0.4427, 0.9189, 0.3411], ["H", "2a", 0.519, 0.434, 0.924], ["P", "2a", 0.0146, 0.1304, 0.2092], ["P", "2a", 0.4648, 0.2386, 0.3974], ["O", "2a", 0.0737, 0.2467, 0.1551], ["O", "2a", 0.4063, 0.1287, 0.2795], ["Cl", "2a", 0.0183, 0.9681, 0.0862], ["Cl", "2a", 0.2577, 0.6443, 0.86], ["Cl", "2a", 0.2611, 0.7253, 0.4404], ["Cl", "2a", 0.4514, 0.4088, 0.281]], "relaxed_in": "r²SCAN+rVV10", "starting_structure": "a measured one from the Crystallography Open Database"}, "ground_state": {"method": "r²SCAN+rVV10", "program": "dft", "energy_above_hull_meV_per_atom": 146, "magnetic_order": "none"}, "notes_on_the_results": {"notes": ["By Löwdin's projections, Cl1's p orbital along the axis of Vzz holds 1.42 electrons, and the two across it 1.91 each on average; Cl3's p orbital along the axis of Vzz holds 1.44 electrons, and the two across it 1.93 each on average; Cl4's p orbital along the axis of Vzz holds 1.44 electrons, and the two across it 1.92 each on average. These counts move charge from anions to cations, so they compare only between sites with like neighbours, and to about 0.03 electron. In our tests such counts followed large changes of a gradient, but not always those of about 10%.", "The remaining notes are on the crystal's structure and ground state.", "Its volume ends 5% smaller than in the measured structure from which it began. The calculation leaves out thermal and zero-point expansion."]}, "run_times": {"this_property": ["r²SCAN+rVV10 single point with electric field gradients (48 atoms, 60 k-points): 24 s on 16 vCPUs (AMD EPYC).", "r²SCAN+rVV10 single point (48 atoms, 60 k-points): 55 s on 16 vCPUs (Intel Xeon).", "Together these used 21 vCPU-minutes."]}}